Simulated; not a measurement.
{"formula": "ZnMnIn2Br6", "space_group": "P1", "property": "altermagnetism and spin splitting", "method": {"name": "r²SCAN+U+rVV10 (U = 1.7 eV on Mn)", "program": "dft", "known_error": "Its classing of a given order agreed with a second analysis for all 137 antiferromagnets in our tests, so it is as sure as the calculated order and structure."}, "notes": ["In the calculated order, spins are opposed in all of the Mn–Mn pairs at 6.79 Å and in none at 7.76 Å. The real crystal's pattern can be another.", "The remaining notes are on the crystal's structure and ground state.", "In our tests on five chlorides and bromides, the gap in r²SCAN with a U was up to 1.5 eV too narrow.", "r²SCAN+U+rVV10 can choose the wrong magnetic order, or give one to a crystal that really has none."], "caution": "The crystal's structure or ground state is in some doubt; see the notes after the results.", "structure": {"cell": {"a": 6.792, "b": 7.786, "c": 7.793, "alpha": 59.75, "beta": 71.36, "gamma": 70.31}, "sites": [["Zn", "1a", 0, 0, 0], ["Mn", "1a", 0.5059, 0.6986, 0.2939], ["In", "1a", 0.3847, 0.3251, 0.1275], ["In", "1a", 0.8899, 0.8287, 0.6341], ["Br", "1a", 0.3536, 0.3951, 0.4799], ["Br", "1a", 0.3721, 0.9002, 0.49], ["Br", "1a", 0.3878, 0.9064, 0.9522], ["Br", "1a", 0.8504, 0.1855, 0.7059], ["Br", "1a", 0.8749, 0.1803, 0.2016], ["Br", "1a", 0.9068, 0.6636, 0.1851]], "relaxed_in": "r²SCAN+U+rVV10 (U = 1.7 eV on Mn)", "starting_structure": "a calculated one from the Alexandria database"}, "values": {"is_altermagnet": false, "largest_spin_moment_within_a_sphere_μB": 4.37}, "ground_state": {"method": "r²SCAN+U+rVV10", "program": "dft", "energy_above_hull_meV_per_atom": 61, "magnetic_order": "antiferromagnetic"}, "notes_on_the_results": {"notes": ["It isn't an altermagnet, since a translation takes one spin's atoms to the other's, which makes the two spins' bands the same at every k-point. None of the orders that were searched is one.", "The remaining notes are on the crystal's structure and ground state.", "The crystal's relaxation moved far from the starting structure."]}}